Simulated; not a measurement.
{"formula": "Y6SiAs2S3", "space_group": "C2/m", "property": "relaxed structure and formation energy", "method": {"name": "r²SCAN", "program": "dft", "known_error": "On compounds other than oxides and halides in our tests, it missed measured formation enthalpies by 0.06 eV per atom and volumes by 1.6% on average. Its competing phases and elements may have used any of our builds. Put on one zero, their energies agreed within 0.13 meV per atom in nine of ten, but about one magnetic run in fifty ended in another state."}, "notes": ["A learned potential took the relaxation's first steps, and DFT finished it. No distortion of lower symmetry was looked for, except any that an order of spins or orbitals brings, so the crystal may be unstable against one.", "The hull is built from a list of measured and predicted phases of these elements, in the same method. Most of those were relaxed by a learned potential and then loosely by DFT, which in a few left the potential's cell as it was.", "In our tests the cohesive energies of 22 transition metals missed by 0.4 eV per atom on average, and a compound carries its elements' errors in proportion.", "The states at the Fermi level are averaged over about 0.1 eV.", "A label such as Y1 counts that element's sites, in the structure's order.", "The formation energy is relative to hcp Y (ferromagnetic in r²SCAN, unlike the real metal; the moments lower that metal by about 40 meV per Y atom), diamond Si, black As (not its usual form) and orthorhombic S₈.", "Our list of phases has no other structure of this formula, so none was compared."], "structure": {"cell": {"a": 17.544, "b": 4.031, "c": 8.052, "beta": 102.94}, "sites": [["Y", "4i", 0.1639, 0, 0.0815], ["Y", "4i", 0.1665, 0, 0.5828], ["Y", "4i", 0.4996, 0, 0.2448], ["Si", "2a", 0, 0, 0], ["As", "4i", 0.3327, 0, 0.6654], ["S", "2c", 0, 0, 0.5], ["S", "4i", 0.332, 0, 0.1676]], "relaxed_in": "r²SCAN", "before_relaxation": {"source": "a calculated one from the Alexandria database", "space_group": "C2/m", "cell": {"a": 17.574, "b": 4.042, "c": 8.055, "beta": 102.94}, "sites": [["Y", "4i", 0.1642, 0, 0.0808], ["Y", "4i", 0.1663, 0, 0.5835], ["Y", "4i", 0.4993, 0, 0.2452], ["Si", "2a", 0, 0, 0], ["As", "4i", 0.3329, 0, 0.6656], ["S", "2c", 0, 0, 0.5], ["S", "4i", 0.3319, 0, 0.1673]]}}, "values": {"formation_energy_eV_per_atom": -1.927, "energy_above_hull_meV_per_atom": 18, "cohesive_energy_eV_per_atom": 5.59, "band_gap_eV": 0.0, "states_at_fermi_level_per_eV_per_atom": 0.25, "unenhanced_sommerfeld_coefficient_mJ_per_K2_per_mol_of_atoms": 0.6, "density_g_per_cm3": 4.83, "volume_Å3_per_atom": 23.12, "magnetic_order": "none", "dimensions_of_bonding": 3, "is_polar": false, "nearest_neighbours_Å": {"Y–Si": 2.8, "Y–As": 2.84, "Y–S": 2.84}, "neighbours": {"Y1": "1 Si at 2.80 Å, 3 S (2 at 2.86 and 1 at 2.87 Å) and 2 As at 2.86 Å", "Y2": "3 As at 2.84 Å and 3 S (2 at 2.84 and 1 at 2.85 Å) [YAs₃S₃ octahedron]", "Y3": "2 Si at 2.82 Å, 3 S (1 at 2.87 and 2 at 2.88 Å) and 1 As at 2.87 Å", "Si": "6 Y (2 at 2.80 and 4 at 2.82 Å) [octahedron]", "As": "6 Y (3 at 2.84, 2 at 2.86 and 1 at 2.87 Å)", "S1 and S2": "6 Y at 2.84 to 2.88 Å"}, "shortest_distances_of_other_pairs_Å": {"Y–Y": 3.94}, "lowest_mixture_of_other_formulas": [{"formula": "Y5As4S", "space_group": "I4/m", "share_of_atoms": 0.417, "formation_energy_eV_per_atom": -1.945, "structure_is_by_analogy": true}, {"formula": "Y4SiS3", "space_group": "I4/mmm", "share_of_atoms": 0.333, "formation_energy_eV_per_atom": -1.995, "structure_is_from": "the Materials Project"}, {"formula": "Y3SiS2", "space_group": "Immm", "share_of_atoms": 0.25, "formation_energy_eV_per_atom": -1.88, "structure_is_from": "the Materials Project"}], "energy_above_that_mixture_meV_per_atom": 18}, "notes_on_the_results": {"notes": ["Through its 2 As and 3 S, Y1 shares edges with 8 Y, and corners with 9 Y (Y–As/S–Y 88 to 179°). Through its 3 As and 3 S, Y2 shares edges with 12 Y, and corners with 6 Y (Y–S/As–Y 178 to 180°). Through its 1 As and 3 S, Y3 shares edges with 5 Y, and corners with 10 Y (Y–As/S–Y 88 to 180°). That count leaves out Si.", "No lower state came from starting with parallel spins."]}, "run_times": {"relaxation_and_ground_state": ["The learned potential PET-MAD, first guess at the structure, which DFT may not use (12 atoms): 11 s on 4 vCPUs (AMD EPYC).", "r²SCAN single point, 2 runs (12 atoms): 16 s (36 k-points, spin-polarised) and 18 s (135 k-points, light settings) on 4 vCPUs (AMD EPYC).", "r²SCAN single point, 3 runs (12 atoms): from 5 s (135 k-points, spin-polarised, light settings) to 10 s (288 k-points) on 16 vCPUs (AMD EPYC), summing to 23 s.", "r²SCAN relaxation (12 atoms, 162 k-points, 4 steps): 12 s on 16 vCPUs (AMD EPYC).", "r²SCAN single point with band energies (12 atoms, 200 k-points, bands at 239 k-points): 12 s on 16 vCPUs (AMD EPYC).", "Together these used 16 vCPU-minutes."]}}